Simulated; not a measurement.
{"formula": "TiP3TeO12", "space_group": "R3c", "property": "Bader charges", "method": {"name": "r²SCAN, with Bader's analysis of the density", "program": "our DFT code", "known_error": "In our tests on over 100 crystals, our DFT code's and VASP's mean charges of an element differed by 0.01 e in the median, and by about 0.3 e at most, in perchlorates, where our DFT code's match a calculation with all the electrons."}, "notes": ["Sites are numbered by element in the order of the structure's list, and are given only where an element's atoms differ by 0.05 e or more.", "A Bader charge is not an oxidation state: in a salt it's usually smaller, and in an alloy it also counts how the atoms share the space.", "Our own script averages the atoms' charges, and gives any maximum of the density on a bond between two like atoms of a non-metal or metalloid to those atoms.", "Electrons between the atoms, as in an electride, count as an atom's unless the density has a maximum there.", "The values leave out spin–orbit coupling."], "structure": {"cell": {"a": 8.622, "c": 22.158}, "sites": [["Ti", "6a", 0, 0, 0.0019], ["P", "18b", 0.0025, 0.2899, 0.1091], ["Te", "6a", 0, 0, 0.2151], ["O", "18b", 0.0234, 0.1954, 0.0549], ["O", "18b", 0.0167, 0.188, 0.7712], ["O", "18b", 0.1581, 0.4458, 0.8341], ["O", "18b", 0.1707, 0.4699, 0.1193]], "relaxed_in": "r²SCAN", "starting_structure": "a calculated one from the Materials Project"}, "values": {"mean_charges_e": {"Ti": 2.49, "P": 3.9, "Te": 3.09, "O": -1.44}, "charges_of_unlike_sites_e": {"O1": -1.48, "O2": -1.42, "O3": -1.43, "O4": -1.43}, "mean_basin_volumes_Å3": {"Ti": 6.8, "P": 2.8, "Te": 10.7, "O": 16.4}}, "ground_state": {"method": "r²SCAN", "program": "our DFT code", "energy_above_hull_meV_per_atom": 53, "magnetic_order": "none"}, "notes_on_the_results": {"notes": ["The basins leave out 6% of the cell, where the density is under 0.001 electrons per bohr³.", "The remaining notes are on the crystal's structure and ground state.", "The ground state's Fermi level lies about 1.1 eV above a gap of about 0.7 eV, with 2 electrons between them for every 34 atoms, and about 1.1 eV below a gap of about 0.4 eV, with 2 holes between them for every 34 atoms."]}, "run_times": {"this_property": ["Our DFT code, r²SCAN single point with Bader charges (34 atoms, 6×6×6 k-mesh): 43 s on 16 vCPUs (AMD EPYC)."]}}